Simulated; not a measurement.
{"formula": "Nb2Pd3Se8", "space_group": "Pbam", "property": "point defect", "of": {"defect": "Nb vacancy"}, "method": {"name": "r²SCAN supercell at one k-point, searched from several starting structures in PBEsol, corrected for its size, and set against HSE06's band edges", "program": "VASP 6.6.1, with our DFT code for the band edges and the permittivity, and pydefect 0.10.1 for the correction"}, "notes": ["Charges from +3 to −5 were calculated, in a supercell of 78 atoms whose images lie 10.8 Å apart. There, at one mean-value k-point, away from Γ, VASP relaxed 69 defect structures with PBEsol, and then, with r²SCAN, the best at each charge that the defect held. A relaxation stops, often at its first step in the second functional, once it is predicted to gain under 4 meV more in the first or 8 meV in the second, and that gain is counted. One that runs out of steps may have up to 50 meV left. The size correction (after Kumagai and Oba) uses a static permittivity of 12.9 to 19.2 by axis.", "At a charge of −3 or above, the vacancy's holes can bond the anions around it in many ways. So further starting structures brought those anions together, or moved one towards the empty site. The most promising new structures, if any, were also relaxed in r²SCAN, and count where it finds them clearly lower. A still lower one isn't ruled out."], "caution": "Some of these results are doubtful; see the notes after them.", "structure": {"cell": {"a": 11.029, "b": 15.384, "c": 3.592}, "sites": [["Pd", "2a", 0, 0, 0], ["Pd", "4g", 0.1398, 0.2776, 0], ["Nb", "4h", 0.2, 0.8776, 0.5], ["Se", "4g", 0.0316, 0.8427, 0], ["Se", "4g", 0.2227, 0.0011, 0], ["Se", "4h", 0.0672, 0.3756, 0.5], ["Se", "4h", 0.2341, 0.7131, 0.5]], "relaxed_in": "r²SCAN", "starting_structure": "a calculated one from the Materials Project"}, "values": {"host_band_gap_eV": 1.01, "stable_charges": [1, 0, -1], "transition_levels": [{"charges": "+1/0", "above_valence_band_eV": 0.52, "below_conduction_band_eV": 0.49}, {"charges": "0/-1", "above_valence_band_eV": 0.71, "below_conduction_band_eV": 0.29}], "formation_energy_with_fermi_level_at_valence_band_top_eV": {"+3": 2.51, "+1": 2.01, "0": 2.53, "-1": 3.24, "-2": 4.88, "-3": 6.07}, "formation_energy_with_fermi_level_in_mid_gap_eV": 2.51, "growth_for_these_energies": {"favours_the_defect": "most", "chemical_potentials_from_elements_at_0_K_eV": {"Nb": -3.25}, "in_equilibrium_with": ["solid Nb₂Se₉ from the Materials Project", "solid PdSe₂ from the Materials Project"]}, "opposite_growth": {"chemical_potentials_from_elements_at_0_K_eV": {"Nb": -1.53}, "in_equilibrium_with": ["solid NbPd₈ from OQMD", "solid NbSe₂ from the Materials Project"], "adds_to_formation_energy_eV": 1.72}, "unpaired_electrons": {"+1": 0, "0": 1, "-1": 0}, "capture_of_a_carrier": {"charge_before": 0, "captures": "hole", "zero_phonon_line_eV": 0.52, "relaxation_energy_eV": 0.13, "mean_phonon_energy_meV": 16, "huang_rhys_factor": 7.8, "classical_barrier_to_nonradiative_capture_eV": 0.3, "emission_peak_if_radiative_eV": 0.39, "emission_width_at_300_K_eV": 0.19}}, "ground_state": {"method": "r²SCAN", "program": "our DFT code", "energy_above_hull_meV_per_atom": 0, "magnetic_order": "none"}, "notes_on_the_results": {"notes": ["Aligned by the mean electrostatic potential, HSE06's valence-band top lies 0.25 eV below r²SCAN's, and its conduction-band bottom 0.05 eV above r²SCAN's, whose gap is 0.70 eV with the supercell's settings. Unless it is said below, a deep level stays put while those edges move, so its depth changes by that edge's shift.", "At a charge of −1, one Pd atom nearby moves 1.0 Å towards the site, and then has 4 Se at 2.45 to 2.49 Å and 1 Nb at 2.90 Å, and 4 atoms have between them formed 2 Se–Se bonds of 2.47 Å. At a charge of 0, with one unpaired electron and 63% of the atoms' spin on two Pd and two Se, one Se atom nearby moves 3.0 Å, into the empty site, and then has 3 Se at 2.42 to 2.55 Å and 2 Pd at 2.94 Å. At a charge of +1, one Se atom nearby moves 3.1 Å, into the empty site, and then has 3 Se at 2.45 to 2.50 Å.", "At a charge of 0 the defect can capture a hole from the valence-band top, which frees 0.52 eV. The atoms then move, by 2.1 amu^½ Å in mass-weighted distance, and give 0.13 eV to phonons, so the emission peaks at 0.39 eV. By the forces that set off that motion, the phonons' mean energy is 16 meV, and so the Huang–Rhys factor is 7.8. That makes the band 0.11 eV wide at half its height in the cold, and 0.19 eV at 300 K. The two states' parabolas cross 0.30 eV up, which is the classical barrier to capture without light. Any error in HSE06's gap passes into these energies. Stiff modes rule the phonons' mean energy, so the Huang–Rhys factor is a lower bound. In our tests in GaN, this method's emission peaks were 0.15 to 0.9 eV too low.", "These further numbers aren't settled. At a charge of 0 the search for a trapped electron found one that is bound by 0.57 eV, but only 15% of it lies on its leading atom. The distortion that traps the electron costs 0.08 eV, so that its light would peak at 0.36 eV.", "These numbers aren't settled, and are only for information. With the Fermi level at the valence-band top, the formation energy came out at 2.19 eV at a charge of +2.", "With the Fermi level at the valence-band top, the formation energy is 7.49 eV at a charge of −4 and 9.14 eV at −5. By these runs those charges are never stable, and in a larger cell the defect may not keep them.", "At a charge of +3 and −3, where it isn't stable, the last carriers may be the band's own, which only so small a cell holds near the defect. The charge 0 is stable by only 0.10 eV, which is within this method's error, so it may not be stable at all. At a charge of 0 and +1 it has in effect become Se on Nb's site beside a vacancy of Se. No barrier to that change was calculated, so a plain vacancy may persist, with other levels. Only the nearest neighbours are listed, so longer bonds may be left out.", "The remaining notes are on the crystal's structure and ground state.", "At its size, the gap in r²SCAN is typically 20 to 40% too narrow, by our tests, and can be under half the real one."], "on_the_method": {"known_error": "This sort of defect wasn't checked systematically, but donors' levels deeper than 0.1 eV were 0.4 eV from measured ones on average, and anion vacancies' 0.6 eV; formation energies were 0.5 eV off for Schottky and Frenkel pairs, nearly all in halides, and a like calculation of neutral oxygen vacancies was 0.8 eV off."}}, "run_times": {"this_property": ["Our DFT code, r²SCAN single point (26 atoms, 20 k-points): 37 s on 4 vCPUs (Intel Xeon).", "Our DFT code, HSE06 single point with band energies (26 atoms, 24 k-points, bands at 4 k-points): 7.4 min on 32 vCPUs (Intel Xeon).", "Our DFT code, HSE06 single point (26 atoms, 24 k-points): 7.0 min on 32 vCPUs (Intel Xeon).", "Our DFT code, r²SCAN single point with band energies (26 atoms, 32 k-points, bands at 4 k-points): 84 s on 4 vCPUs (Intel Xeon).", "Our DFT code, r²SCAN DFPT Γ-point phonons, permittivity and Born charges with their ground state (26 atoms, 72 k-points, further k-points of its own for the field's response): 11 min on 16 vCPUs (Intel Xeon).", "pydefect, finite-size charge corrections, 92 runs: 1 to 4 s each on 4 vCPUs, summing to 3.8 min.", "Its runs, timed or not, include those on the perfect crystal, and any on an element, but not those behind its hull of competing phases."]}}